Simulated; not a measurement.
{"formula": "Ca2AgZnF8", "space_group": "P-1", "property": "phonon spectrum", "method": {"name": "harmonic phonons by finite displacements in r²SCAN", "program": "Our DFT code for the forces and phonopy 4.13 for the interpolation, with our own scripts for the force constants and sums", "known_error": "In our tests of r²SCAN, 11 of 136 crystals with a measured structure had an imaginary mode, and in 7 crystals whose lowest mode was at 20i to 73i cm⁻¹, VASP's lay within 9 cm⁻¹ of it."}, "notes": ["The force constants are from frozen waves at 8 distinct wavevectors, on a superlattice that is at least 7 Å across.", "The LO–TO splitting is from Born charges and ε∞ found by perturbation theory in our DFT code with PBEsol+U, on the crystal as relaxed in PBEsol+U, with a U of 5 eV on Ag, so the longitudinal modes and the highest frequency are less sure than the rest.", "The optical frequencies at Γ are without the shift of the longitudinal modes.", "The zone's boundary is listed only where a wave doubles the cell.", "The dispersion's lines are in the reciprocal axes of the conventional cell, and run from Γ up to the wave that doubles the primitive cell. A point with * is interpolated, which is least sure for the lowest branches, and can make a real mode imaginary. At ζ = 0 the longitudinal modes have their shift for that direction. On a superlattice under 10 Å across, a low mode with * can be off by half or more, as one was in our test of HfVGe.", "A negative frequency is an imaginary one.", "Wavevectors q are in the reciprocal axes of the conventional cell.", "The remaining notes are on the crystal's structure and ground state.", "r²SCAN can choose the wrong magnetic order, or give one to a crystal that really has none."], "caution": "Some of these results are doubtful; see the notes after them.", "values": {"has_imaginary_modes": true, "most_imaginary_frequency_cm-1": -77, "most_imaginary_at": "q = (1/2, 0, 0)", "highest_frequency_cm-1": 496, "optical_frequencies_at_gamma_cm-1": [-63, 91, 98, 102, 119, 136, 140, 161, 176, 182, 189, 205, 208, 209, 260, 262, 265, 274, 275, 291, 296, 305, 306, 316, 322, 334, 355, 356, 402, 415, 433, 436, 447], "highest_longitudinal_frequency_at_gamma_cm-1": 495, "frequencies_at_zone_boundary_cm-1": {"q = (1/2, 0, 0)": [-77, -58, 39, 87, 110, 114, 122, 140, 145, 169, 173, 178, 185, 188, 197, 202, 224, 235, 251, 258, 271, 279, 280, 292, 304, 309, 326, 344, 350, 378, 386, 389, 428, 434, 448, 454], "q = (1/2, 0, 1/2)": [-67, -50, 51, 88, 95, 114, 115, 138, 161, 164, 171, 174, 195, 200, 212, 215, 229, 234, 239, 250, 268, 271, 278, 284, 298, 304, 311, 333, 363, 375, 393, 396, 430, 435, 446, 459], "q = (1/2, 1/2, 1/2)": [-65, 13, 59, 89, 103, 130, 134, 144, 177, 179, 188, 195, 200, 206, 224, 226, 235, 240, 241, 256, 261, 268, 272, 291, 296, 309, 324, 344, 356, 367, 375, 379, 410, 422, 440, 447], "q = (1/2, 1/2, 0)": [-62, -48, 25, 83, 92, 107, 145, 164, 166, 173, 188, 196, 209, 211, 215, 222, 237, 253, 255, 257, 265, 271, 279, 292, 295, 302, 319, 343, 344, 358, 370, 401, 409, 428, 431, 446], "q = (0, 1/2, 1/2)": [-60, 70, 82, 98, 109, 117, 120, 130, 137, 156, 166, 191, 192, 201, 208, 214, 232, 240, 255, 275, 280, 282, 285, 286, 296, 305, 325, 326, 329, 346, 376, 401, 427, 447, 458, 465], "q = (0, 1/2, 0)": [-55, 68, 77, 86, 95, 97, 112, 120, 145, 158, 181, 184, 191, 203, 214, 225, 226, 247, 261, 264, 272, 275, 280, 289, 295, 314, 316, 326, 343, 360, 377, 388, 418, 431, 468, 487], "q = (0, 0, 1/2)": [-53, 47, 66, 69, 71, 86, 103, 117, 123, 140, 164, 176, 188, 205, 214, 223, 227, 230, 245, 259, 278, 286, 289, 293, 301, 317, 320, 334, 337, 355, 404, 409, 435, 441, 453, 463]}, "dispersion_cm-1": {"(ζ, 0, 0)": {"ζ = 0": [-54, 0, 0, 0, 93, 98, 111, 119, 136, 140, 161, 178, 184, 189, 205, 209, 218, 260, 263, 272, 275, 276, 291, 304, 305, 316, 322, 330, 345, 355, 378, 414, 431, 436, 447, 468], "ζ = 1/4*": [-60, 36, 64, 70, 81, 88, 118, 127, 132, 161, 169, 176, 193, 199, 213, 217, 225, 227, 244, 257, 275, 279, 284, 289, 304, 313, 329, 330, 340, 364, 394, 402, 433, 435, 449, 462], "ζ = 1/2": [-77, -58, 39, 87, 110, 114, 122, 140, 145, 169, 173, 178, 185, 188, 197, 202, 224, 235, 251, 258, 271, 279, 280, 292, 304, 309, 326, 344, 350, 378, 386, 389, 428, 434, 448, 454]}, "(0, ζ, 0)": {"ζ = 0": [-52, 0, 0, 0, 93, 98, 104, 120, 137, 140, 161, 176, 182, 189, 205, 209, 214, 260, 263, 274, 275, 291, 295, 305, 306, 316, 322, 331, 351, 355, 356, 404, 430, 436, 447, 491], "ζ = 1/4*": [-52, 41, 44, 87, 94, 106, 114, 121, 136, 145, 148, 177, 181, 202, 211, 222, 227, 256, 263, 270, 280, 283, 286, 298, 302, 306, 317, 325, 343, 356, 370, 412, 419, 429, 458, 489], "ζ = 1/2": [-55, 68, 77, 86, 95, 97, 112, 120, 145, 158, 181, 184, 191, 203, 214, 225, 226, 247, 261, 264, 272, 275, 280, 289, 295, 314, 316, 326, 343, 360, 377, 388, 418, 431, 468, 487]}, "(0, 0, ζ)": {"ζ = 0": [-48, 0, 0, 0, 98, 99, 102, 120, 136, 140, 161, 176, 184, 189, 205, 209, 215, 260, 264, 271, 275, 275, 291, 296, 305, 316, 321, 322, 350, 355, 400, 411, 432, 436, 447, 464], "ζ = 1/4*": [-50, 28, 37, 51, 86, 93, 105, 117, 128, 142, 163, 176, 186, 197, 208, 214, 219, 247, 255, 265, 275, 285, 288, 296, 302, 317, 320, 327, 344, 356, 402, 411, 432, 442, 447, 464], "ζ = 1/2": [-53, 47, 66, 69, 71, 86, 103, 117, 123, 140, 164, 176, 188, 205, 214, 223, 227, 230, 245, 259, 278, 286, 289, 293, 301, 317, 320, 334, 337, 355, 404, 409, 435, 441, 453, 463]}}, "density_of_states": {"bin_width_cm-1": 25, "percent_of_modes": [0, 1, 3, 5, 5, 5, 5, 7, 8, 7, 8, 9, 6, 5, 4, 4, 3, 6, 3, 0], "percent_imaginary": 3.8}, "mean_frequency_cm-1": null, "zero_point_energy_meV_per_atom": null, "vibrational_entropy_J_per_K_mol_atoms": null, "isochoric_heat_capacity_J_per_K_mol_atoms": null}, "structure": {"cell": {"a": 3.898, "b": 5.313, "c": 7.666, "alpha": 83.89, "beta": 89.34, "gamma": 83.41}, "sites": [["Ag", "1a", 0, 0, 0], ["Ca", "2i", 0.4995, 0.497, 0.2573], ["Zn", "1b", 0, 0, 0.5], ["F", "2i", 0.0469, 0.2468, 0.2914], ["F", "2i", 0.0508, 0.2421, 0.764], ["F", "2i", 0.4315, 0.7643, 0.4766], ["F", "2i", 0.4462, 0.7456, 0.9798]], "relaxed_in": "r²SCAN", "starting_structure": "a calculated one from the Alexandria database"}, "ground_state": {"method": "r²SCAN", "program": "our DFT code", "energy_above_hull_meV_per_atom": 54, "magnetic_order": "ferromagnetic", "kind_of_order_is_decided_in_this_method": false}, "notes_on_the_results": {"notes": ["There are imaginary modes at 8 of the 8 wavevectors that were calculated. The lowest calculated mode is 77i cm⁻¹ at q = (1/2, 0, 0). It has 57% of its kinetic energy on F, 30% on Zn and 13% on Ag. So the crystal would distort at 0 K, unless zero-point motion prevents it. Heat can make such a structure stable, which harmonic phonons can't show.", "The sums over the modes don't count as values, since they need every mode to be real. With every imaginary mode, which is 3.8% of all, taken as a real one of the same size, the sums over the zone give a mean frequency of 245 cm⁻¹, a zero-point energy of 45.5 meV per atom, and at 298 K an entropy of 26.3 and a heat capacity of 21.8 J/(K·mol of atoms).", "The forces are those of its calculated ferromagnetic order at 0 K.", "The remaining notes are on the crystal's structure and ground state.", "The magnetic order is undecided, since the lowest states are too close to rank with confidence.", "The gap depends on the order: in r²SCAN and on the same k-points, another state, with opposed spins and no net moment, has a gap that is 0.09 eV wider.", "Without a U, the gap in r²SCAN of a compound with moments on an open d shell can be several times too narrow."]}, "run_times": {"this_property": ["Our DFT code, r²SCAN single point, 178 runs (spin-polarised): from 14 s (12 atoms, 192 k-points) to 46 s (24 atoms, 96 k-points) on 16 vCPUs (AMD EPYC), summing to 89 min.", "Our DFT code, PBEsol+U single point, 4 runs (12 atoms, spin-polarised): from 7 s (36 k-points, light settings) to 16 s (60 k-points) on 4 vCPUs (AMD EPYC), summing to 45 s.", "Our DFT code, PBEsol+U single point (12 atoms, 240 k-points, spin-polarised): 12 s on 16 vCPUs (AMD EPYC).", "Our DFT code, PBEsol+U search for the lowest filling of the orbitals, 2 runs (12 atoms, 18 k-points, spin-polarised, light settings): 5 to 7 s each on 4 vCPUs (AMD EPYC).", "Our DFT code, PBEsol+U relaxation (12 atoms, 60 k-points, spin-polarised, 5 steps): 14 s on 16 vCPUs (AMD EPYC).", "Our DFT code, PBEsol+U single point with band energies, 3 runs (12 atoms, 240 k-points, spin-polarised): from 9 s (bands at 15 k-points) to 16 s (bands at 241 k-points) on 16 vCPUs (AMD EPYC), summing to 40 s.", "Our DFT code, PBEsol+U DFPT permittivity and Born charges with their ground state (12 atoms, 100 k-points, further k-points of its own for the field's response, spin-polarised): 49 s on 16 vCPUs (AMD EPYC).", "phonopy, phonon spectrum and thermal properties from given force constants (12 atoms): 15 s on 4 vCPUs (Intel Xeon).", "phonopy, phonon density of states from given force constants (12 atoms): 6 s on 4 vCPUs (Intel Xeon).", "phonopy, phonon dispersion from given force constants (12 atoms): 1 s on 4 vCPUs (Intel Xeon).", "Together these used 24 vCPU-hours."]}}